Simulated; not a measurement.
{"formula": "LaAg10Al2", "space_group": "Fmmm", "property": "electric field gradients and quadrupole couplings", "method": {"name": "r²SCAN", "program": "dft", "known_error": "In our tests on 74 crystals, 83 quadrupole couplings of various elements lay typically 10% from the measured ones, and within 25% four times in five, though small ones can be far off."}, "notes": ["The gradients are for atoms at rest. Vzz is the tensor's principal value of largest size. A coupling is the size of eQVzz/h, for the isotope's tabulated quadrupole moment Q (Stone, IAEA, INDC(NDS)-0833, 2021). A site's number counts its element's sites in the structure's order."], "caution": "Some of these results are doubtful; see the notes after them.", "values": {"sites": {"La": {"Vzz_1e21_V_per_m2": -2.34, "asymmetry": 0.51, "isotope": "139La", "quadrupole_coupling_size_MHz": 11.6, "highest_NQR_line_MHz": 2.43}, "Ag1": {"Vzz_1e21_V_per_m2": -5.25, "asymmetry": 0.73}, "Ag2": {"Vzz_1e21_V_per_m2": -5.29, "asymmetry": 0.11}, "Ag3": {"Vzz_1e21_V_per_m2": 3.51, "asymmetry": 0.75}, "Al": {"Vzz_1e21_V_per_m2": -0.64, "asymmetry": 0.96, "Vzz_axis": "at 43° to its shortest bond (to Ag)", "isotope": "27Al", "quadrupole_coupling_size_MHz": 2.28, "highest_NQR_line_MHz": 0.607}}}, "structure": {"cell": {"a": 5.406, "b": 13.357, "c": 13.434}, "sites": [["La", "4a", 0, 0, 0], ["Ag", "8e", 0.25, 0.25, 0], ["Ag", "16m", 0, 0.1071, 0.3876], ["Ag", "16m", 0, 0.1714, 0.1781], ["Al", "8d", 0.25, 0, 0.25]], "relaxed_in": "r²SCAN", "starting_structure": "a calculated one from the Alexandria database"}, "ground_state": {"method": "r²SCAN", "program": "dft", "energy_above_hull_meV_per_atom": 34, "magnetic_order": "none"}, "notes_on_the_results": {"notes": ["By Löwdin's projections, Al's p orbital along the axis of Vzz holds 0.96 electrons, and the two across it 0.89 each on average. These counts move charge from anions to cations, so they compare only between sites with like neighbours, and to about 0.03 electron. In our tests an imbalance of under 0.2 electron followed the gradient poorly.", "At La, Ag1, Ag2 and Ag3, a coarser mesh of k-points may change the gradient by up to a quarter, or by 0.04 × 10²¹ V/m² where it is small.", "Where the asymmetry is near 1, Vzz's sign and axis say little."]}, "run_times": {"this_property": ["r²SCAN single point with electric field gradients, 2 runs (13 atoms): 12 s (360 k-points) and 22 s (768 k-points) on 16 vCPUs (AMD EPYC).", "r²SCAN single point (13 atoms, 360 k-points): 17 s on 16 vCPUs (AMD EPYC).", "Together these used 14 vCPU-minutes."]}}